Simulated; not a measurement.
{"material": "amorphous Fe₅₁Co₃₆Nb₁₃", "nominal_atomic_percent": {"Co": 36.0, "Fe": 51.0, "Nb": 13.0}, "how_its_cells_were_made": "The learned potential PET-OMat-S 1.0 cooled 4 melts of about 100 atoms (starting temperature 1700 to 1900 K) at 13 to 44 K/ps, with its pressure corrected to DFT's, to 45% of their starting temperature, and then to 300 K in a few ps. VASP, in r²SCAN at one k-point, with collinear spin from a ferromagnetic start, then relaxed each glass's atoms and volume at 0 K. So fast a quench leaves more disorder than a real glass has, and the composition may really crystallise or unmix.", "cell": "Number 1 of 4. One cell's values scatter about the glass's.", "atoms_in_the_cell": {"Co": 35, "Fe": 50, "Nb": 13}, "structure": {"method": "A learned potential's quench, relaxed in r²SCAN by VASP.", "cubic_cell_side_angstrom": 10.682, "positions_angstrom": {"Co": [[3.19, 8.21, 4.92], [9.78, 1.08, 8.0], [6.24, 3.68, 0.53], [5.79, 7.65, 1.64], [8.53, 9.85, 9.33], [1.47, 10.23, 8.0], [4.15, 7.44, 9.2], [0.22, 3.4, 2.13], [10.55, 2.86, 6.41], [4.49, 6.22, 5.66], [0.39, 7.01, 7.4], [1.82, 4.61, 0.41], [8.55, 0.16, 3.06], [1.13, 1.93, 8.48], [3.68, 6.57, 3.37], [3.03, 10.29, 6.21], [9.42, 3.55, 8.42], [2.36, 3.25, 6.48], [8.22, 2.67, 6.67], [3.74, 2.88, 0.57], [4.28, 4.95, 9.8], [1.47, 1.83, 0.63], [4.47, 10.54, 4.42], [2.02, 10.07, 3.92], [4.5, 3.91, 7.28], [6.86, 4.14, 8.47], [3.64, 8.91, 2.63], [0.2, 0.09, 10.06], [3.05, 5.6, 7.64], [9.6, 7.21, 2.56], [2.68, 1.61, 4.39], [1.9, 6.38, 9.41], [5.45, 0.07, 6.62], [3.56, 1.42, 7.7], [10.46, 8.35, 9.36]], "Fe": [[1.88, 5.28, 2.66], [4.92, 8.49, 6.38], [8.62, 3.57, 1.51], [5.03, 2.63, 9.36], [3.28, 0.67, 2.09], [1.69, 9.76, 1.21], [2.52, 3.04, 2.48], [0.65, 7.42, 0.61], [9.26, 0.87, 5.35], [7.7, 0.47, 7.28], [7.18, 7.15, 5.7], [3.0, 0.75, 9.92], [8.58, 7.43, 0.21], [7.24, 1.76, 2.08], [5.9, 6.04, 3.66], [2.64, 7.93, 7.39], [4.56, 4.79, 1.84], [4.11, 9.71, 8.37], [4.51, 2.14, 5.54], [2.13, 8.83, 9.73], [9.73, 7.34, 5.15], [6.77, 1.52, 4.75], [6.37, 8.39, 9.76], [10.11, 5.43, 1.17], [0.87, 4.51, 7.86], [10.3, 5.86, 9.45], [8.28, 4.85, 10.14], [5.42, 1.22, 0.62], [10.46, 5.32, 3.77], [10.11, 9.51, 4.17], [7.47, 5.76, 1.74], [0.94, 0.78, 5.94], [3.79, 4.24, 4.35], [6.16, 6.11, 10.51], [6.59, 3.84, 3.11], [9.92, 9.35, 1.38], [4.87, 2.21, 2.94], [1.08, 3.33, 4.46], [8.19, 5.64, 4.03], [6.0, 0.23, 9.14], [7.67, 8.17, 2.98], [8.37, 7.14, 8.42], [5.42, 8.27, 4.03], [6.93, 8.9, 7.6], [6.09, 2.17, 7.34], [2.64, 3.45, 9.13], [5.9, 10.41, 2.69], [1.09, 8.74, 5.75], [9.54, 1.3, 1.02], [10.52, 3.27, 10.36]], "Nb": [[1.21, 7.75, 3.15], [6.47, 4.31, 5.67], [4.44, 9.56, 0.39], [1.72, 5.87, 5.43], [3.26, 6.94, 0.85], [8.95, 3.09, 4.13], [5.81, 6.28, 7.83], [9.18, 5.28, 6.61], [7.87, 1.98, 9.81], [9.62, 9.32, 6.99], [0.46, 1.02, 3.02], [7.43, 10.04, 0.81], [7.33, 9.66, 5.07]]}}, "density": {"method": "The volume that VASP's r²SCAN gave after the learned potential's quench.", "known_error": "Against 31 measured amorphous metals it was 3% high on average, and its root-mean-square error in a change was 9%.", "g_per_cm3": 8.26}}